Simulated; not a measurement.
{"formula": "SrIn2As2", "space_group": "P6_3/mmc", "property": "a first look at the mean thermal expansion and, from orthorhombic up, each axis's", "method": {"name": "quasi-harmonic phonons in a learned potential, starting from the crystal as relaxed in r²SCAN+rVV10", "program": "the learned potential PET-MAD", "settings": {"potential": "PET-MAD"}, "run_in": "PET-MAD", "by_quantity": ["bulk modulus: PET-MAD, Reuss's bound at 300 K, on a structure that the potential relaxed and DFT didn't", "Grüneisen parameter: PET-MAD, quasi-harmonic to first order, on a structure that the potential relaxed and DFT didn't, at 300 K", "heat capacity: PET-MAD, quasi-harmonic to first order, at constant pressure, on a structure that the potential relaxed and DFT didn't, at 300 K", "linear thermal expansion: PET-MAD, quasi-harmonic to first order, on a structure that the potential relaxed and DFT didn't, at 300 K; a mean over directions", "mean linear thermal expansion: PET-MAD, quasi-harmonic to first order, on a structure that the potential relaxed and DFT didn't; a mean over directions"], "in_general": "The potential, not DFT, relaxes the crystal, whose phonons are calculated with it pulled and pushed. Grüneisen's relation gives the expansion, at the volume of 0 K. A potential's phonons can change erratically with strain. Which axis expands most is often wrong. The potential gives the forces and stresses. Our own scripts relax the crystal and take its compliance and force constants by finite differences, phonopy interpolates those, and the scripts sum over the modes.", "caveats": ["This first-order formula was chosen here over the full quasi-harmonic one because it matched measured expansions better, and this crystal may have been among those compared."]}, "notes": ["Thermal expansion, quasi-harmonic to first order, in the learned potential PET-MAD, which learned r²SCAN. The potential itself relaxed the crystal, to 28.60 Å³ per atom, and every value here is for that structure, which DFT didn't relax. The phonons are on a dense mesh, with the crystal pulled and pushed a little. The axes are those of its cell in P6_3/mmc, with a = 4.25 and c = 18.27 Å. The values along them are very unsure: the length of our pulls alone can part two equivalent directions by 10 × 10⁻⁶/K, as it did when hcp Zr was treated as orthorhombic. It leaves out electrons, spins, defects, melting and other changes of phase, and any anharmonicity beyond the modes' shift with strain."], "values": {"mean_linear_thermal_expansion_at_300_K_by_a_learned_potential_in_10⁻⁶/K": 11.7, "mean_linear_thermal_expansion_from_300_to_1000_K_by_a_learned_potential_in_10⁻⁶/K": 12.1, "mean_Grüneisen_parameter_at_300_K_by_a_learned_potential": 1.18, "thermal_pressure_coefficient_at_300_K_by_a_learned_potential_in_MPa/K": 1.65, "Reuss_bulk_modulus_at_300_K_by_a_learned_potential_in_GPa": "45.8 (and 47.3 at 0 K without vibrations)", "heat_capacity_at_constant_pressure_at_300_K_by_a_learned_potential_in_J/(K·mol_of_atoms)": 24.4, "thermal_expansion_along_a_at_300_K_by_a_learned_potential_in_10⁻⁶/K": 12.9, "thermal_expansion_along_b_at_300_K_by_a_learned_potential_in_10⁻⁶/K": 12.9, "thermal_expansion_along_c_at_300_K_by_a_learned_potential_in_10⁻⁶/K": 9.4}, "structure": {"cell": {"a": 4.229, "c": 18.13}, "sites": [["Sr", "2a", 0, 0, 0], ["In", "4f", "1/3", "2/3", 0.1733], ["As", "4f", "1/3", "2/3", 0.6087]], "relaxed_in": "r²SCAN+rVV10", "starting_structure": "a calculated one from the Materials Project"}, "notes_on_the_results": {"notes": ["At 300 K the mean linear coefficient is 11.7 × 10⁻⁶/K: 12.9 across c and 9.4 along c. The mean coefficient is 8.6 at 100 K, 11.1 at 200 K, 11.9 at 400 K, 12.0 at 500 K, 12.1 at 700 K, 12.2 at 1000 K and 12.2 at 1300 K, and averages 12.1 from 300 to 1000 K. The modes and the stiffness are kept as at 0 K, so a real crystal's coefficient usually rises further when hot.", "At 300 K the coefficient is the mean Grüneisen parameter, 1.18, times the heat capacity, 1.40 J/(K cm³), over three times the bulk modulus, 46.8 GPa by Reuss's bound, all at the volume that zero-point motion gives at 0 K. The first two multiply to the thermal pressure coefficient, by which the pressure rises at fixed volume: 1.65 MPa/K.", "The lowest third of the modes, at 65 cm⁻¹ on average and with 59% of their kinetic energy on In, have a Grüneisen parameter of 0.43, and add 1.4 × 10⁻⁶/K to the mean coefficient. For the middle third (126 cm⁻¹, 40% on Sr) those are 1.49 and 4.9, and for the highest (180 cm⁻¹, 64% on As) 1.66 and 5.3.", "If the cell were held, the thermal pressure would grow by 1.71 across c and 1.53 along c, in MPa/K. The compliances that turn that into strain, at the volume of 0 K, are S₁₁ + S₁₂ = 11.1, S₁₃ = −4.01 and S₃₃ = 15.2 per TPa.", "Zero-point motion changes the static crystal's volume by +0.38%, and warming to 300 K by a further +0.77%. That takes the bulk modulus from the static crystal's 47.3 GPa to 45.8. The heat capacity at 300 K is 24.1 J/(K·mol of atoms) at constant volume, and 24.4 at constant pressure."], "on_the_method": {"caveats": ["The phonons are on a dense mesh, with the crystal pulled and pushed a little. The axes are those of its cell in P6_3/mmc, with a = 4.25 and c = 18.27 Å. The values along them are very unsure: the length of our pulls alone can part two equivalent directions by 10 × 10⁻⁶/K, as it did when hcp Zr was treated as orthorhombic. It leaves out electrons, spins, defects, melting and other changes of phase, and any anharmonicity beyond the modes' shift with strain."]}}, "run_times": {"this_calculation": ["The learned potential PET-MAD, relaxation (10 atoms): 11 s on 4 vCPUs (Intel Xeon).", "The learned potential PET-MAD, relaxation, and quasi-harmonic phonons in supercells (10-atom unit cell): 50 s on 4 vCPUs (Intel Xeon).", "Together these used 4.1 vCPU-minutes."]}}